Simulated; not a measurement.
{"formula": "Cu2GeS3", "space_group": "Imm2", "property": "surface energy and work function", "of": {"face": "(0 1 0)", "termination": "CuS, with GeS at 1.86 Å beneath it as cut"}, "method": {"name": "r²SCAN on a slab", "program": "dft", "known_error": "In our r²SCAN tests, work functions were 0.2 eV too low on average and up to 0.7 (37 faces of 16 crystals), and five elements' mean surface energies within 21% of measurement; compounds' are untested."}, "notes": ["The surface stress is rough: in our test on one face of a metal, it went from 0.8 to 1.9 N/m with the mesh and the thickness.", "The cut breaks 10.1 Cu–S (2.28 Å) bonds per nm², for the two new faces together.", "The slab is bare and stoichiometric. A learned potential (PET-OMat) chose its cut and starting positions, from which r²SCAN relaxed it. A reconstruction may have been missed, and no other thickness was tried.", "The remaining notes are on the crystal's structure and ground state.", "r²SCAN puts Cu's and Ag's filled d levels too high, so such a compound's gap is typically 0.6 to 1.1 eV too narrow, and can close."], "caution": "Some of these results are doubtful; see the notes after them.", "values": {"surface_energy_J_per_m2": 0.38, "work_function_eV": 4.77, "tensile_surface_stress_averaged_over_directions_N_per_m": -0.4, "outer_atoms_move_out_from_slab_middle_A": {"Cu": -0.52, "S": 0.05}}, "structure": {"cell": {"a": 3.748, "b": 11.104, "c": 5.277}, "sites": [["Cu", "4d", 0, 0.3334, 0], ["Ge", "2a", 0, 0, 0.0305], ["S", "2b", 0, 0.5, 0.2591], ["S", "4d", 0, 0.1678, 0.2563]], "relaxed_in": "r²SCAN", "starting_structure": "a calculated one from the Materials Project", "slab": {"atoms": 18, "thickness_A": 16.7, "surface_cell": {"a": 3.75, "b": 5.28, "gamma": 90.0}}}, "ground_state": {"method": "r²SCAN", "program": "dft", "energy_above_hull_meV_per_atom": 11, "magnetic_order": "none"}, "notes_on_the_results": {"notes": ["The atoms of so soft a crystal can stay where the learned potential left them, with forces under the limit, so the outer atoms' moves are unsure."]}, "run_times": {"this_property": ["The learned potential PET-OMat, first guess at the structure, which DFT may not use (6 atoms): 7 s on 4 vCPUs (AMD EPYC).", "The learned potential PET-OMat, screening and relaxations of candidate slabs, 3 runs (at most 112 atoms): from 33 s (1 face) to 2.5 min (14 faces) on 16 vCPUs, summing to 3.6 min.", "r²SCAN relaxation in a fixed cell, 3 runs (cell with vacuum): from 1.8 min (18 atoms, 70 k-points, 4 steps) to 6.5 min (36 atoms, 30 k-points, 4 steps) on 16 vCPUs, summing to 12 min.", "r²SCAN single point, 5 runs: from 29 s (18 atoms, 165 k-points, cell with vacuum) to 2.8 min (36 atoms, 72 k-points, cell with vacuum) on 16 vCPUs, summing to 7.0 min.", "r²SCAN single point (6 atoms, 1,782 k-points): 58 s on 4 vCPUs (AMD EPYC).", "Together these used 6.1 vCPU-hours.", "These runs were for 3 cuts of its faces together."]}}